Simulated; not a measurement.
{"formula": "EuBiW2O9", "space_group": "Pnma", "property": "a calculation that gave no result", "of": "the paramagnet's gap, local moments and mass enhancement, from its d electrons' repulsion", "method": {"name": "DFT+DMFT, starting from the crystal as relaxed in r²SCAN", "program": "Quantum ESPRESSO 7.5", "settings": {"double_counting": "following", "bands": "pbesol", "kelvin": 600, "anion_u": true}, "in_general": "Dynamical mean-field theory solves open d shells' density–density repulsion by quantum Monte Carlo, without magnetic order, spin–orbit coupling or correlations between atoms. It starts from DFT, with a fixed U lowering anions' p levels. U is from linear response (±0.5 eV), and J 70% of the atom's. Gaps are mostly within 1 eV of measurement (Fe₂O₃'s is nearly doubled), γ within about threefold. Some Mott insulators stay metallic. This calculation starts from PBEsol's bands. In our tests its gaps on r²SCAN's and PBEsol's bands differed by up to about 0.8 eV, either way. On r²SCAN's its γ was lower in 9 of 10 metals, typically by 15%, and so further below measurement in 8. On r²SCAN's bands over a third of the high-spin oxides of Mn, Fe and Co didn't settle, and so got no values. On PBEsol's, the fluoride MnF₂'s gap is 2 to 4 eV too narrow. Quantum ESPRESSO gives the bands and U. TRIQS gives the orbitals and lattice sums, and w2dynamics the Monte Carlo, which TRIQS repeats. Our own scripts run the loop, fit the self-energy, and derive gaps, masses and γ."}, "notes": ["Its times may leave out other runs that it had begun."], "structure": {"cell": {"a": 32.385, "b": 5.664, "c": 3.994}, "sites": [["Eu", "4c", 0.1671, 0.25, 0.2326], ["Bi", "4c", 0.0274, 0.25, 0.8008], ["W", "4c", 0.2942, 0.25, 0.2965], ["W", "4c", 0.4217, 0.25, 0.7946], ["O", "4c", 0.2404, 0.25, 0.2243], ["O", "4c", 0.298, 0.25, 0.7424], ["O", "4c", 0.4275, 0.25, 0.2406], ["O", "8d", 0.0284, 0.5225, 0.234], ["O", "8d", 0.1117, 0.5036, 0.2334], ["O", "8d", 0.1784, 0.0243, 0.729]], "relaxed_in": "r²SCAN", "starting_structure": "a measured one from the Crystallography Open Database"}, "notes_on_the_results": {"notes": ["In PBEsol without spin, the d shells of W1 and W2 have under 0.25 states in the nearest 1.5 eV of the filled bands or of the empty ones. That is this method's cut-off, so it finds no open shell to correlate. Eu is taken as trivalent, as its moment in the ground state suggests, and Sm's pseudopotential, which has no 4f levels, stands in for it."]}, "run_times": {"this_calculation": ["Quantum ESPRESSO, PBEsol ground state with its orbital projections (52 atoms): 3.0 min on 16 vCPUs (AMD EPYC)."]}}